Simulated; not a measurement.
{"formula": "Ca2CuSi", "space_group": "P2_1/m", "property": "Bader charges", "method": {"name": "r²SCAN, with Bader's analysis of the density", "program": "our DFT code", "known_error": "In our tests on over 100 crystals, our DFT code's and VASP's mean charges of an element differed by 0.01 e in the median, and by about 0.3 e at most, in perchlorates, where our DFT code's match a calculation with all the electrons."}, "notes": ["A Bader charge is not an oxidation state: in a salt it's usually smaller, and in an alloy it also counts how the atoms share the space.", "Our own script averages the atoms' charges, and gives any maximum of the density on a bond between two like atoms of a non-metal or metalloid to those atoms.", "Electrons between the atoms, as in an electride, count as an atom's unless the density has a maximum there."], "caution": "The crystal's structure or ground state is in some doubt; see the notes after the results.", "structure": {"cell": {"a": 5.786, "b": 4.248, "c": 8.32, "beta": 108.77}, "sites": [["Ca", "2e", 0.2144, 0.25, 0.4358], ["Ca", "2e", 0.7114, 0.25, 0.9226], ["Cu", "2e", 0.691, 0.25, 0.269], ["Si", "2e", 0.1597, 0.25, 0.7834]], "relaxed_in": "r²SCAN", "starting_structure": "a calculated one from the Alexandria database"}, "values": {"mean_charges_e": {"Ca": 1.33, "Cu": -1.09, "Si": -1.57}, "mean_basin_volumes_Å3": {"Ca": 16.1, "Cu": 29.0, "Si": 35.7}}, "ground_state": {"method": "r²SCAN", "program": "our DFT code", "energy_above_hull_meV_per_atom": 54, "magnetic_order": "ferromagnetic", "kind_of_order_is_decided_in_this_method": false}, "notes_on_the_results": {"notes": ["The remaining notes are on the crystal's structure and ground state.", "Another structure of this formula, one from Alexandria in space group R3m, lies 19 meV per atom below the crystal.", "The magnetic order is undecided, since a rougher run with opposed spins, which are slight within the atomic spheres, ended near or below parallel spins and wasn't followed up. DFT often gives a metal weak moments that the real one lacks, so this one's may not be real."]}, "run_times": {"this_property": ["Our DFT code, r²SCAN single point with Bader charges (8 atoms, 480 k-points, spin-polarised): 42 s on 16 vCPUs (AMD EPYC)."]}}